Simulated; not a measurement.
{"title": "A matched pair for the selective deposition of Ru: Ru(EtCp)₂, with acetone as the inhibitor, on Ru(0001) and on SiOCH", "precursor": "Ru(EtCp)₂ [bis(ethylcyclopentadienyl)ruthenium]", "inhibitor": "acetone", "series": ["Selective deposition: Ru(EtCp)₂ [bis(ethylcyclopentadienyl)ruthenium], after each inhibitor, on two surfaces. The first is bare Ru(0001), and the second is methylated amorphous SiO₂ (a model of SiOCH), with 2.8 Si–CH₃ and 1.4 OH per nm²"], "method": "Plane-wave PAW DFT, on periodic slabs. Learned potentials quenched any glass and proposed the poses and paths, and r²SCAN+rVV10 refined the lowest, so it gives the structures, bond lengths and charges. The other functionals' energies are single points on those structures, with hybrids only where the slab has a gap. A lower pose or path may exist, and only a few sorts of first reaction were searched. On a layer those were up to three sorts at what is left of the surface, and one attack on the inhibitor.", "known_errors": "Such calculations failed our test of whether they predict a measured selectivity. A kinetic rule, which we fixed beforehand, turned their energies into a call of growth on one surface, on the other, or with no selectivity. It was right for 22 of 50 published cases (44%), where always saying “no selectivity” is right for 25. Of the 25 selective cases it got 6 and had 3 backwards, and it called 9 of the other 25 selective. Where all the functionals agreed it was right for 19 of 38. On 24 further cases it got 11, as does that same guess. This tests the slabs, the energies and that rule together, and says nothing of any one energy's accuracy. The simpler comparisons of rates that are given here weren't tested themselves, and neither they nor the methods' agreement should be read as a forecast of whether or where a film grows. Each surface is one small, ideal patch, which is taken to stay as it is. A rate is that of the most reactive site that was found, however scarce, so a face with few such sites can seem as reactive as one with many. Steps, grain boundaries, dirt, later reactions, the precursor's decomposition in the gas and the growth of nuclei are left out, so a ratio of first steps' rates isn't a film's selectivity. This method's transition states missed our check against measurements: r²SCAN+rVV10 put 18 of 19, mostly of small molecules on silicon and metals, lower against the gas than experiments do, and was off by 0.38 eV on average (76% of their mean size, or 3.7 decades in a rate at 250 °C), and rev-vdW-DF2 by 0.30 eV (59%). A second check judged r²SCAN+rVV10's mean errors by pass marks that we fixed beforehand. Its measurements are mostly of small molecules, and its desorptions mostly of weakly bound ones, near 200 K. The 55 free-energy barriers to desorption from metals were 22% off, mostly too high, which passes, but is no better than guessing one value for all (rev-vdW-DF2 was 30% off, mostly too low, and misses). Without Au and Ag r²SCAN+rVV10's error is 32%, which would miss. The 31 on bare oxides and graphite were 18% off, which passes (rev-vdW-DF2 was 29% off, and misses). The 20 prefactors of desorption were 1.5 decades off, mostly too high, which only just passes, but is no better than guessing one value for all. The 16 free-energy barriers to a first reaction on metals were 26% off, mostly too low, which misses (rev-vdW-DF2 was 26% off, mostly too low, and misses). The 14 free-energy barriers to a layer's decomposition on metals were 51% off, mostly too high, which misses, and is no better than guessing one value for all (rev-vdW-DF2 was 50% off, and misses). The worst was four times too high, in a perfect layer that left its fragments no free site, and 3 more layers gave no value. The 10 chances that a precursor reacts at a collision were 4.2 decades off, too high in 8, which misses, and is no better than guessing one value for all (rev-vdW-DF2 was 4.0 decades off, too high in 8, and misses). About half of those references are our estimates from the dose that saturates a face, whereas the calculation is for its best site. The 12 chances that H₂ or CH₄ reacts at a collision with a metal were 1.6 decades off, too high in 12, which passes (rev-vdW-DF2 was 1.0 decades off, too high in 10, and passes). The 43 full layers' densities were 27% off, which misses. On metals the outcome was right for 42 of 43 molecules that react on heating, and 18 of 27 that leave whole, which misses. Another 5 of its slowest cases hadn't ended. No rate was checked for a precursor of Mo, Ru or Hf, on a native oxide, or for any precursor on a layer. The SiOCH slab may not be in its lowest form. ", "definitions": "Energies are electronic ones, in eV, with no zero-point term. A binding energy, a top and a reaction energy count from the surface and the molecule apart, and are negative where they lie lower. A reaction's top is its highest saddle, or what stands in for one, and its products may lie higher still. Its barrier is that top above the whole molecule's bound state, as it's given. No barrier was searched between that state and the gas or a path's start, so the desorption barrier is taken as the binding's size. A reaction's values are those of the site where its path was followed, and its product may lie lower at another. A table of the fastest reaction's rates takes each method's own fastest at each temperature. But on a layer each reaction's way in from the gas was followed too, and gives the top where it's the harder step. A star marks what is bound to the surface, and ·H a molecule or ligand that has taken up a hydrogen.", "rates": {"about": "Rates are by transition-state theory, from each named method's energies on r²SCAN+rVV10's structures, with a value for each temperature. The spread is the range of the methods' logarithms. rev-vdW-DF2 and optB88-vdW are close kin, so their agreement shows little. Gases are ideal, with their translation, rigid rotation, symmetry number and spin. Calculated vibrations are r²SCAN+rVV10's harmonic ones, of the whole molecule and of the surface's light atoms that it engages. A small imaginary one counts as real, and any under 50 cm⁻¹ is raised to that. Estimated vibrations come from a rule of ours, which turns a gas's rigid motions into soft vibrations and is fitted to calculated ones, so their prefactors are only typical ones. On 919 calculated states, most of them outside that fit, it misses the free energy's thermal part by 12% on average (about 13-fold in a rate at 280 °C), and by far more with bulky ligands, so it's shifted to match a like calculated state where there is one. For a bulky precursor that is bonded or reacting on an insulator's layer, that shift instead comes from fits of ours to how tightly its structure is held, made on about 4,000 calculated states. With each face left out in turn, they miss those states' thermal part by 5% on average (about threefold in a rate at 250 °C). They're less sure in the most crowded states, and at a top that is no saddle. On a conductor's layer the same fits are used, and are less sure, since they were made on insulators. They're corrected there by half of their mean miss on the clean face, for that precursor or else for others. Every site is taken to cover 0.2 nm², to match the calculated one, to ignore its neighbours and to trap each molecule that strikes it while it's empty. Desorption follows from that by detailed balance. “At once” marks a constant over kT/h, about 10¹³ s⁻¹, where this theory fails and no spread is given. A reaction's rate is how fast an unreacted site is converted for good, if that were its only reaction. A product can fall back until its by-product leaves, or until a further step uses it up, which is assumed to take a second. Only the time that a site spends unreacted is counted, so a rate can exceed that step's. An H atom that splits off an arriving molecule on a metal is assumed not to return. The rate includes the wait for a molecule, so it can't exceed the collisions, and methods that all reach that limit may still differ on the barrier. Tunnelling, other conformers and a weakly bound molecule's free gliding are left out, so the spread isn't the whole error. These are single steps on an ideal face, and not rates of growth.", "celsius": [150, 250, 350], "pressures_Pa": {"precursor": 10, "inhibitor": 100}}, "surfaces": {"Ru(0001)": {"is": "bare Ru(0001)", "work_function_eV": {"r²SCAN+rVV10": 5.15}}, "SiOCH": {"is": "methylated amorphous SiO₂ (a model of SiOCH), with 2.8 Si–CH₃ and 1.4 OH per nm²", "note": "This is one patch of 1.5 nm² of one glass, whose sites differ from each other and from other patches'. It has strained small rings, and hollows about 5 Å deep. Its methyls are all on top, where a real low-k film also has them inside, and often pores.", "slab's_band_edges_from_the_vacuum_eV": {"r²SCAN+rVV10": {"highest_filled": -7.73, "lowest_empty": -1.43}, "HSE06-D3(BJ)": {"highest_filled": -8.57, "lowest_empty": -1.24}}}}, "precursor_on_the_clean_surfaces": {"Ru(0001)": {"cell": "1.01 nm², 64 atoms before the gas, 3×3 k-points and 510 eV", "doubts": ["Some of these results are doubtful; see the notes after them."], "whole_molecule": {"held_by": "3 bonds between its Ru and the face's Ru and 5 bonds between its C and the face's Ru", "shortest_distances_Å": {"its Ru to the face's Ru": 2.56, "its C to the face's Ru": 2.14}, "its_most_stretched_bond": "Ru–C, by 114%", "bader_charge_of_the_bound_molecule_e": -0.38, "binding_energy_eV": {"r²SCAN+rVV10": -3.15, "rev-vdW-DF2": -2.7, "optB88-vdW": -2.62, "spread": "0.53 eV (17%)"}, "vibrations": "calculated", "desorption": {"log10_prefactor_per_second_at_250_C": 18.1, "log10_rate_constant_per_second": {"r²SCAN+rVV10": [-20.3, -13.0, -8.0], "rev-vdW-DF2": [-15.0, -8.6, -4.3], "optB88-vdW": [-14.0, -7.9, -3.7], "spread": [6.3, 5.1, 4.3]}}}, "fastest_reaction_by_r²SCAN+rVV10_at_250_C": {"equation": "Ru(EtCp)₂ → C₁₄H₁₇Ru* + H*, by C–H scission", "doubts": ["Its top is the highest structure on the lowest way through all that DFT's search calculated, and may be no true saddle.", "Some of these results are doubtful; see the notes after them."], "sort": "scission of one of its C–H bonds", "lengths_at_its_top_Å": {"C–H, parting": 1.44}, "bader_charge_of_the_gas's_atoms_at_its_end_e": -0.59, "barrier_eV": {"r²SCAN+rVV10": 0.21, "rev-vdW-DF2": 0.18, "optB88-vdW": 0.22, "spread": "0.04 eV (19%)"}, "reaction_energy_eV": {"r²SCAN+rVV10": -3.94, "rev-vdW-DF2": -3.44, "optB88-vdW": -3.31, "spread": "0.63 eV (16%)"}, "vibrations": "calculated", "log10_prefactor_per_second_at_250_C": 13.0, "notes_on_the_results": {"doubts": ["An approximate top stands in for its transition state, so its rate is rough.", "On its path the molecule comes near its periodic image, so the values include that contact."]}}, "log10_rate_of_the_fastest_reaction_per_site_per_second": {"r²SCAN+rVV10": [4.2, 4.1, 4.1], "rev-vdW-DF2": [4.2, 4.1, 4.1], "optB88-vdW": [4.2, 4.1, 4.1], "spread": [0.0, 0.0, 0.0]}, "other_reactions": [{"equation": "Ru(EtCp)₂ → Ru(EtCp)* + EtCp*", "no_result": "DFT followed it, but its top, its product or its rate was unsound, so its values are left out. As calculated it wasn't clearly faster than those that are given, though it might be."}], "notes_on_the_results": {"doubts": ["The bound molecule comes within 2.3 Å of its periodic image, so its energy includes that contact.", "The bound molecule has a bond far longer than in the gas (Ru–C, by 114%), so it's only loosely called whole. Its binding, and the barriers that count from it, are those of a molecule that has already opened or partly come apart."]}}, "SiOCH": {"cell": "1.45 nm², 109 atoms before the gas, 1×1 k-points and 540 eV", "whole_molecule": {"held_by": "no bond or hydrogen bond, going by distances", "shortest_distances_Å": {"its C to the face's H": 2.1}, "bader_charge_of_the_bound_molecule_e": 0.03, "binding_energy_eV": {"r²SCAN+rVV10": -0.84, "rev-vdW-DF2": -0.77, "optB88-vdW": -1.1, "HSE06-D3(BJ)": -0.97, "ωB97M-V": -0.9, "spread": "0.33 eV (39%)"}, "vibrations": "calculated", "desorption": {"log10_prefactor_per_second_at_250_C": 17.3, "log10_rate_constant_per_second": {"r²SCAN+rVV10": [8.6, 10.3, 11.4], "rev-vdW-DF2": [9.3, 10.9, 11.9], "optB88-vdW": [5.5, 7.8, 9.3], "HSE06-D3(BJ)": [7.0, 9.0, 10.3], "ωB97M-V": [7.8, 9.6, 10.8], "spread": [3.8, 3.1, 2.6]}}}, "fastest_reaction_by_r²SCAN+rVV10_at_250_C": {"equation": "O–H* + Ru(EtCp)₂ → O–Ru(EtCp)* + EtCpH", "doubts": ["Some of these results are doubtful; see the notes after them."], "sort": "exchange of its EtCp with the face's O–H", "lengths_at_its_top_Å": {"O–H, parting": 1.24, "H–C, forming": 1.35, "Ru–O, forming": 2.17}, "barrier_eV": {"r²SCAN+rVV10": 2.02, "rev-vdW-DF2": 1.98, "optB88-vdW": 1.91, "HSE06-D3(BJ)": 2.21, "ωB97M-V": 2.35, "spread": "0.44 eV (22%)"}, "reaction_energy_with_the_by_product_in_the_gas_eV": {"r²SCAN+rVV10": 1.98, "rev-vdW-DF2": 1.89, "optB88-vdW": 1.57, "HSE06-D3(BJ)": 1.96, "ωB97M-V": 2.02, "spread": "0.45 eV (23%)"}, "desorption_barrier_of_the_by_product_eV": {"r²SCAN+rVV10": 1.73, "rev-vdW-DF2": 1.62, "optB88-vdW": 1.71, "HSE06-D3(BJ)": 1.57, "ωB97M-V": 1.57, "spread": "0.16 eV (9%)"}, "vibrations": "calculated", "log10_prefactor_per_second_at_250_C": 12.2, "notes_on_the_results": {"doubts": ["A stretch of its way has no located saddle, and a higher one may lie there."]}}, "log10_rate_of_the_fastest_reaction_per_site_per_second": {"r²SCAN+rVV10": [-18.6, -14.5, -11.5], "rev-vdW-DF2": [-17.8, -13.6, -10.9], "optB88-vdW": [-13.9, -10.6, -8.3], "HSE06-D3(BJ)": [-18.7, -14.3, -11.4], "ωB97M-V": [-19.5, -15.1, -12.5], "spread": [5.6, 4.5, 4.2]}}}, "inhibitor_on_the_clean_surfaces": {"Ru(0001)": {"cell": "1.01 nm², 64 atoms before the gas, 3×3 k-points and 540 eV", "whole_molecule": {"held_by": "1 bond between its C and the face's Ru and 2 bonds between its O and the face's Ru", "shortest_distances_Å": {"its C to the face's Ru": 2.13, "its O to the face's Ru": 2.16}, "its_most_stretched_bond": "C–O, by 17%", "bader_charge_of_the_bound_molecule_e": -0.61, "binding_energy_eV": {"r²SCAN+rVV10": -1.29, "rev-vdW-DF2": -1.06, "optB88-vdW": -1.05, "spread": "0.24 eV (19%)"}, "vibrations": "calculated", "desorption": {"log10_prefactor_per_second_at_250_C": 18.6, "log10_rate_constant_per_second": {"r²SCAN+rVV10": [3.7, 6.6, 8.5], "rev-vdW-DF2": [6.4, 8.8, 10.3], "optB88-vdW": [6.6, 8.9, 10.4], "spread": [2.9, 2.3, 1.9]}}}, "fastest_reaction_by_r²SCAN+rVV10_at_250_C": {"equation": "acetone → C₃H₅O* + H*, by C–H scission", "doubts": ["Some of these results are doubtful; see the notes after them."], "sort": "scission of one of its C–H bonds", "lengths_at_its_top_Å": {"C–H, parting": 1.39}, "bader_charge_of_the_gas's_atoms_at_its_end_e": -0.9, "barrier_eV": {"r²SCAN+rVV10": 0.31, "rev-vdW-DF2": 0.4, "optB88-vdW": 0.51, "spread": "0.20 eV (65%)"}, "top_eV": {"r²SCAN+rVV10": -0.98, "rev-vdW-DF2": -0.66, "optB88-vdW": -0.54, "spread": "0.44 eV (45%)"}, "reaction_energy_eV": {"r²SCAN+rVV10": -1.96, "rev-vdW-DF2": -1.62, "optB88-vdW": -1.48, "spread": "0.48 eV (24%)"}, "vibrations": "calculated", "log10_prefactor_per_second_at_250_C": 12.9, "notes_on_the_results": {"doubts": ["Its reaction energy is that of a lower form of the product, to which no way was calculated."]}}, "log10_rate_of_the_fastest_reaction_per_site_per_second": {"r²SCAN+rVV10": [5.5, 5.5, 5.4], "rev-vdW-DF2": [5.5, 5.5, 5.2], "optB88-vdW": [5.5, 5.2, 4.6], "spread": [0.0, 0.3, 0.8]}}, "SiOCH": {"cell": "1.45 nm², 109 atoms before the gas, 1×1 k-points and 540 eV", "whole_molecule": {"held_by": "1 hydrogen bond between its O and the face's H", "shortest_distances_Å": {"its O to the face's H": 1.7}, "bader_charge_of_the_bound_molecule_e": 0.03, "binding_energy_eV": {"r²SCAN+rVV10": -0.83, "rev-vdW-DF2": -0.79, "optB88-vdW": -0.98, "HSE06-D3(BJ)": -0.86, "ωB97M-V": -0.84, "spread": "0.19 eV (23%)"}, "vibrations": "calculated", "desorption": {"log10_prefactor_per_second_at_250_C": 16.8, "log10_rate_constant_per_second": {"r²SCAN+rVV10": [8.2, 9.9, 11.0], "rev-vdW-DF2": [8.7, 10.2, 11.3], "optB88-vdW": [6.5, 8.5, 9.8], "HSE06-D3(BJ)": [7.8, 9.5, 10.7], "ωB97M-V": [8.1, 9.8, 10.9], "spread": [2.2, 1.7, 1.5]}}}, "fastest_reaction_by_r²SCAN+rVV10_at_250_C": {"equation": "O–H* + acetone → O–(acetone·H)*", "doubts": ["Some of these results are doubtful; see the notes after them."], "sort": "addition of the face's O–H across its C=O bond", "lengths_at_its_top_Å": {"O–H, parting": 1.59, "H–O, forming": 1.03, "C–O, forming": 2.19}, "bader_charge_of_the_gas's_atoms_at_its_end_e": 0.05, "barrier_eV": {"r²SCAN+rVV10": 1.82, "rev-vdW-DF2": 1.75, "optB88-vdW": 1.81, "HSE06-D3(BJ)": 1.94, "ωB97M-V": 1.96, "spread": "0.21 eV (12%)"}, "top_eV": {"r²SCAN+rVV10": 0.99, "rev-vdW-DF2": 0.96, "optB88-vdW": 0.83, "HSE06-D3(BJ)": 1.08, "ωB97M-V": 1.12, "spread": "0.29 eV (29%)"}, "reaction_energy_eV": {"r²SCAN+rVV10": -0.48, "rev-vdW-DF2": -0.36, "optB88-vdW": -0.47, "HSE06-D3(BJ)": -0.49, "ωB97M-V": -0.5, "spread": "0.14 eV (29%)"}, "vibrations": "calculated", "log10_prefactor_per_second_at_250_C": 12.0, "notes_on_the_results": {"doubts": ["By r²SCAN+rVV10 at 250 °C its product mostly falls back, so its rate rests on the assumed further step, and would be higher if that is quicker."]}}, "log10_rate_of_the_fastest_reaction_per_site_per_second": {"r²SCAN+rVV10": [-11.8, -10.2, -10.6], "rev-vdW-DF2": [-11.5, -11.2, -11.5], "optB88-vdW": [-10.1, -10.2, -10.7], "HSE06-D3(BJ)": [-12.9, -10.5, -10.5], "ωB97M-V": [-13.4, -10.8, -10.5], "spread": [3.3, 1.0, 1.0]}, "other_reactions": [{"equation": "acetone → C₃H₆O(CH₃)*, with what it took from the face in brackets", "r²SCAN+rVV10": {"top_eV": 2.16, "reaction_energy_eV": -1.54}}]}}, "inhibitor_layers": {"Ru(0001)": {"form": "a layer of C₃H₅O from acetone, held by C–Ru and O–Ru bonds (acetone → C₃H₅O* + ½ H₂)", "molecules_in_the_cell": 7, "molecules_per_nm2": 4.4, "height_Å": 4.4, "bonds_to_the_face": {"C–Ru": {"for_each_molecule": 2.1, "mean_Å": 2.29}, "O–Ru": {"for_each_molecule": 1.3, "mean_Å": 2.17}}, "share_of_the_face_hidden_from_above": 0.93, "widest_opening_from_above_Å": 1.4, "widest_opening_with_one_missing_Å": 2.0, "energy_of_adding_the_first_eV": {"r²SCAN+rVV10": -1.31, "rev-vdW-DF2": -1.09, "optB88-vdW": -1.02, "spread": "0.29 eV (22%)"}}, "SiOCH": {"no_layer": "No layer was built, since by r²SCAN+rVV10 the whole molecule leaves within a second even at 100 °C, and no reaction that was found would leave a lasting product within an hour at 1 kPa and up to 400 °C."}}, "precursor_on_a_full_layer": {"Ru(0001)": {"cell": "1.57 nm², with 163 atoms in the slab and its layer, 2×2 k-points and a cutoff of 540 eV", "not_searched": ["The clean face's reaction Ru(EtCp)₂ → Ru(EtCp)* + EtCp* wasn't searched here.", "The products of an attack at the O that anchors the inhibitor, with a ligand going to the face's Ru didn't keep their bonds as DFT relaxed them."], "whole_molecule": {"held_by": "no bond or hydrogen bond, going by distances", "shortest_distances_Å": {"its H to an inhibitor's O": 2.44}, "height_of_its_Ru_above_the_undisturbed_layer's_highest_heavy_atom_Å": 1.7, "bader_charge_of_the_bound_molecule_e": 0.0, "binding_energy_eV": {"r²SCAN+rVV10": -0.81, "rev-vdW-DF2": -0.69, "optB88-vdW": -0.93, "spread": "0.24 eV (30%)"}, "vibrations": "estimated", "desorption": {"log10_prefactor_per_second_at_250_C": 18.2, "log10_rate_constant_per_second": {"r²SCAN+rVV10": [9.9, 11.5, 12.6], "rev-vdW-DF2": [11.3, 12.7, "at once"], "optB88-vdW": [8.4, 10.3, 11.6], "spread": [2.9, 2.4, null]}}}, "fastest_reaction_by_r²SCAN+rVV10_at_250_C": {"equation": "Ru(EtCp)₂ → C₁₄H₁₇Ru* + H*, by C–H scission", "doubts": ["Some of these results are doubtful; see the notes after them."], "sort": "scission of one of its C–H bonds", "lengths_at_its_top_Å": {"C–H, parting": 1.45}, "reaction_energy_eV": {"r²SCAN+rVV10": 0.65, "rev-vdW-DF2": 0.92, "optB88-vdW": 0.72, "spread": "0.27 eV (42%)"}, "vibrations": "estimated", "log10_prefactor_per_second_at_250_C": 13.1, "notes_on_the_results": {"doubts": ["Its saddle wasn't followed down to the reactants and the products.", "The search moved inhibitors by up to 2.6 Å across the face, and the energies include that. No barrier to those moves was calculated, so the layer may block more than this shows."]}}}}, "precursor_on_a_layer_with_one_molecule_missing": {"Ru(0001)": {"cell": "1.57 nm², with 154 atoms in the slab and its layer, 2×2 k-points and a cutoff of 540 eV", "not_searched": ["The clean face's reaction Ru(EtCp)₂ → Ru(EtCp)* + EtCp* wasn't searched here.", "The products of an attack at the O that anchors the inhibitor, with a ligand going to the face's Ru didn't keep their bonds as DFT relaxed them."], "whole_molecule": {"held_by": "no bond or hydrogen bond, going by distances", "shortest_distances_Å": {"its H to an inhibitor's H": 2.07}, "height_of_its_Ru_above_the_undisturbed_layer's_highest_heavy_atom_Å": 1.8, "bader_charge_of_the_bound_molecule_e": -0.02, "binding_energy_eV": {"r²SCAN+rVV10": -1.06, "rev-vdW-DF2": -0.99, "optB88-vdW": -1.37, "spread": "0.38 eV (36%)"}, "vibrations": "estimated", "desorption": {"log10_prefactor_per_second_at_250_C": 18.2, "log10_rate_constant_per_second": {"r²SCAN+rVV10": [6.9, 9.1, 10.5], "rev-vdW-DF2": [7.7, 9.8, 11.1], "optB88-vdW": [3.2, 6.1, 8.0], "spread": [4.5, 3.7, 3.1]}}}, "fastest_reaction_by_r²SCAN+rVV10_at_250_C": {"equation": "Ru(EtCp)₂ → C₁₄H₁₇Ru* + H*, by C–H scission", "doubts": ["Some of these results are doubtful; see the notes after them."], "sort": "scission of one of its C–H bonds", "lengths_at_its_top_Å": {"C–H, parting": 1.56}, "barrier_eV": {"r²SCAN+rVV10": 0.86, "rev-vdW-DF2": 0.93, "optB88-vdW": 1.07, "spread": "0.21 eV (24%)"}, "top_eV": {"r²SCAN+rVV10": -0.2, "rev-vdW-DF2": -0.06, "optB88-vdW": -0.3, "spread": "0.24 eV (120%)"}, "reaction_energy_eV": {"r²SCAN+rVV10": -0.98, "rev-vdW-DF2": -0.59, "optB88-vdW": -0.72, "spread": "0.39 eV (40%)"}, "vibrations": "estimated", "log10_prefactor_per_second_at_250_C": 12.7, "notes_on_the_results": {"doubts": ["By r²SCAN+rVV10 at 250 °C its H could return within a second, so its rate holds only if that H is carried off.", "Its saddle wasn't followed down to the reactants and the products.", "The search moved inhibitors by up to 2.5 Å across the face, and the energies include that. No barrier to those moves was calculated, so the layer may block more than this shows."]}}, "log10_rate_of_the_fastest_reaction_per_site_per_second": {"r²SCAN+rVV10": [2.1, 1.4, 0.9], "rev-vdW-DF2": [0.4, 0.0, -0.2], "optB88-vdW": [2.3, 2.3, 1.7], "spread": [1.9, 2.3, 1.9]}}}, "comparison": {"about": "These are calculated steps on ideal slabs, and no forecast of whether or where a film grows, even where the methods agree. A rule that we built on such steps called 22 of 50 published cases of selective deposition rightly (44%), where always saying “no selectivity” gets 25. What follows comes from the same states as the rates above. The precursor's uptake is how often an empty site gains it for at least a second. Where the bound molecule stays that long, every collision is assumed to count, less any that a calculated saddle before that state turns back. Otherwise it's the collisions times the chance of its likeliest reaction that leaves its central atom there. It has a range where a product can fall back or carry that atom off, or where the whole molecule, if it ignored its neighbours, would fill most sites but leaves within a second, as the further step that uses that state up takes a second or no time. Where r²SCAN+rVV10 has a by-product leave within that second, its calculated exit is the further step, and gives no range. By our own criterion the inhibitor stays where a lone molecule takes the layer's form within 100 s at 100 Pa, and then can't return to the gas within a second. A form that loses an H to a metal, or an acidic one to a bare metallic nitride's N or a metal's adsorbed O (whose hop to the metal is assumed), stays instead unless it's over 0.2 eV uphill in free energy, with that H adsorbed or gone as H₂ at 0.1 Pa, and always where we lack the H's energy. The layer is then taken to be complete, unless heat removes one of its molecules, or takes one over the top of a scission on a metal (other than a β hydrogen's), within a second, which may only thin it, and the precursor then has no rate. Nor has it where a form that wouldn't last crosses such a top, or loses one of two fragments other than H, sooner than it returns to the gas. Otherwise, where no form stays the surface is taken to be clean, though a few molecules may still break there, and where only another form does, whose layer wasn't calculated, the precursor has no rate. A layer is full by our own cut-off on what a further molecule gains, and a missing molecule's site is as it was before the inhibitor came. Further bonds, cross-links and reactions of a molecule's leftover ligands are left out, and only a few sorts of loss were searched. A form that has given off a by-product is assumed not to return, though on a hydroxylated oxide it might, by taking a neighbouring OH's proton.", "the_inhibitor's_fate": {"Ru(0001)": {"note": "These leave out its decomposition, which has no calculated rate.", "r²SCAN+rVV10": ["stays unless it decomposes", "stays unless it decomposes", "stays unless it decomposes"], "rev-vdW-DF2": ["stays unless it decomposes", "stays unless it decomposes", "stays but may not fill its layer"], "optB88-vdW": ["stays unless it decomposes", "stays unless it decomposes", "stays but may not fill its layer"]}, "SiOCH": {"r²SCAN+rVV10": ["reacts too slowly to stay", "reacts too slowly to stay", "reacts too slowly to stay"], "rev-vdW-DF2": ["reacts too slowly to stay", "reacts too slowly to stay", "reacts too slowly to stay"], "optB88-vdW": ["reacts too slowly to stay", "reacts too slowly to stay", "reacts too slowly to stay"], "HSE06-D3(BJ)": ["reacts too slowly to stay", "reacts too slowly to stay", "reacts too slowly to stay"], "ωB97M-V": ["reacts too slowly to stay", "reacts too slowly to stay", "reacts too slowly to stay"]}}, "log10_of_the_precursor's_uptake_on_Ru(0001)_over_that_on_SiOCH": {"without the inhibitor": {"r²SCAN+rVV10": ["18.8 to 22.8", 18.6, 15.6], "rev-vdW-DF2": ["19.1 to 22.0", 17.8, 15.0], "optB88-vdW": ["14.4 to 18.1", 14.7, 12.4], "spread": [4.7, 3.9, 3.2]}}, "at_250_C": {"the inhibitor": "By r²SCAN+rVV10, on Ru(0001) the inhibitor stays unless it decomposes, and on SiOCH it reacts too slowly to stay. On Ru(0001) no rate is given for the layer's loss by heat or H₂. The film's own surface is like Ru(0001), so in this model further doses of the inhibitor would fare on the film as they do there.", "without the inhibitor": "By r²SCAN+rVV10, on Ru(0001) the precursor binds by 3.2 eV and stays, and is assumed to be taken up at every collision, which is an upper limit, as any barrier on its way in is left out. On Ru(0001) its bound state already has a bond far longer than in the gas, and so is partly reacted. On SiOCH the precursor is taken up by reacting (O–H* + Ru(EtCp)₂ → O–Ru(EtCp)* + EtCpH), at under 10^-10 s⁻¹. On SiOCH part of that reaction's way has no calculated top, so the rate may be too high. Its calculated uptake is at least tenfold faster on Ru(0001) by all 3 methods."}}, "run_times": {"about": "Measured hours of all the calculations that this pair draws on, most of which other records share. A card is a GPU.", "programs": ["dft", "dft", "PET-MAD-S 1.6.0", "dft-python", "simple-dftd3 1.7"], "r²SCAN+rVV10": {"core_hours": 1449.13, "card_hours": 0.3}, "rev-vdW-DF2": {"core_hours": 196.28}, "optB88-vdW": {"core_hours": 142.42}, "HSE06-D3(BJ)": {"core_hours": 12.33, "card_hours": 0.03}, "ωB97M-V": {"core_hours": 34.05, "card_hours": 0.09}, "searches, and other runs": {"core_hours": 418.91, "card_hours": 0.18}}}